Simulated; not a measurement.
{"material": "amorphous Si₄₉Al₂₆Ba₂₅ oxide", "nominal_atomic_percent": {"Al": 9.92, "Ba": 9.54, "O": 61.83, "Si": 18.7}, "how_its_cells_were_made": "The learned potential PET-MAD-S 1.6 cooled 6 melts of about 101 atoms (starting temperature 4000 to 4300 K) at 88 to 96 K/ps, with its pressure corrected to DFT's, to 45% of their starting temperature, and then to 300 K in a few ps. VASP, in r²SCAN+rVV10 without spin, then relaxed each glass's atoms and volume at 0 K. Springs kept the hot anions from pairing. So fast a quench leaves more disorder than a real glass has, and the composition may really crystallise or unmix.", "cell": "Number 1 of 6. One cell's values scatter about the glass's.", "atoms_in_the_cell": {"Al": 10, "Ba": 10, "O": 63, "Si": 19}, "structure": {"method": "A learned potential's quench, last relaxed in r²SCAN+rVV10 by our DFT code.", "cubic_cell_side_angstrom": 11.447, "positions_angstrom": {"Al": [[9.19, 10.98, 6.2], [1.91, 6.02, 11.06], [11.36, 4.18, 2.89], [3.68, 7.08, 7.37], [10.3, 9.65, 9.65], [0.57, 0.43, 8.11], [6.39, 11.31, 1.29], [8.77, 11.26, 2.7], [0.23, 8.28, 0.51], [2.98, 4.46, 3.1]], "Ba": [[4.1, 10.49, 5.55], [2.09, 3.85, 8.15], [10.14, 6.9, 6.77], [6.81, 2.75, 7.43], [1.12, 0.08, 2.41], [9.58, 1.2, 11.25], [1.37, 7.7, 3.69], [7.9, 8.36, 0.88], [10.22, 5.03, 10.78], [6.3, 3.86, 2.57]], "O": [[8.35, 9.6, 3.27], [2.37, 8.05, 7.91], [10.53, 3.16, 4.07], [8.59, 10.15, 9.52], [10.89, 11.08, 6.53], [1.37, 4.92, 3.49], [5.93, 3.29, 10.13], [1.9, 1.73, 0.02], [10.22, 8.62, 11.09], [9.34, 2.97, 9.18], [1.95, 4.27, 11.0], [8.7, 0.34, 4.72], [7.08, 6.99, 7.39], [3.47, 6.68, 11.34], [6.96, 7.89, 4.85], [0.35, 8.6, 5.88], [5.36, 10.35, 2.34], [4.78, 6.35, 8.55], [5.97, 10.22, 11.22], [2.54, 10.94, 10.79], [7.8, 2.77, 4.55], [4.03, 4.01, 4.4], [4.84, 8.02, 6.42], [11.12, 11.18, 9.5], [11.42, 2.08, 7.67], [11.19, 8.42, 8.65], [3.27, 9.25, 1.05], [2.85, 3.16, 1.92], [8.88, 5.07, 4.79], [0.25, 3.33, 1.34], [6.07, 0.94, 5.43], [5.96, 1.46, 0.64], [5.72, 5.62, 5.59], [1.26, 6.31, 9.44], [10.95, 4.67, 8.0], [7.66, 6.11, 2.57], [2.0, 1.31, 8.88], [4.08, 9.06, 9.83], [5.75, 5.42, 0.31], [8.13, 0.22, 7.42], [4.5, 3.61, 6.97], [4.27, 1.34, 10.04], [4.02, 5.6, 2.26], [10.22, 5.46, 2.52], [0.5, 9.2, 1.89], [3.75, 8.7, 3.59], [6.12, 10.2, 8.55], [7.15, 0.86, 2.88], [0.64, 6.59, 0.64], [1.56, 10.59, 4.71], [8.09, 10.91, 1.06], [9.31, 3.18, 6.54], [6.94, 0.96, 9.61], [9.45, 7.42, 4.13], [3.15, 5.76, 6.32], [7.97, 4.03, 0.23], [10.22, 0.58, 2.21], [7.18, 5.5, 9.53], [1.57, 8.62, 10.51], [5.29, 7.77, 1.5], [6.46, 7.96, 9.86], [1.68, 10.69, 7.3], [8.85, 9.28, 5.92]], "Si": [[5.66, 9.41, 9.91], [10.28, 3.2, 7.9], [1.76, 3.18, 0.74], [6.76, 4.53, 10.81], [9.24, 3.48, 4.95], [0.77, 10.15, 6.05], [8.39, 8.63, 4.53], [6.14, 7.15, 6.01], [4.33, 4.71, 5.83], [7.3, 1.16, 4.47], [2.97, 9.42, 10.94], [7.5, 11.07, 8.77], [1.23, 7.88, 8.99], [8.99, 6.0, 3.4], [4.44, 9.03, 2.2], [4.59, 6.38, 0.98], [5.76, 1.7, 10.53], [6.31, 6.7, 8.82], [2.69, 0.98, 10.25]]}}, "density": {"method": "The volume that VASP's r²SCAN+rVV10 gave after the learned potential's quench.", "known_error": "It was 4% from the measured density (root mean square) in 45 oxide glasses and dense films.", "g_per_cm3": 3.53}, "thermal_conductivity": {"method": "Calculated by the harmonic theory of Allen and Feldman, in r²SCAN+rVV10 without spin, by our plane-wave PAW DFT code. That relaxed the cell's atoms again at its volume, to 0.003 eV/Å, and found its force constants by perturbation theory, at 500 eV and Γ. They were interpolated to 4×4×4 wavevectors, with the long-ranged forces of the Born charges. A mode's diffusivity sums its couplings to the others by the heat flux, and we gave that sum's delta function a Gaussian's standard deviation of 1.3 meV, which is four spacings of the lower half of the modes. The modes have Bose–Einstein statistics, and the structure is frozen at every temperature. Anharmonicity, the long free paths of sound waves, any electrons' heat and a film's interfaces are left out.", "known_error": "It usually reads low, and it failed its check on films. For about 55 bulk oxide glasses at room temperature, it gave a median 0.8 of the measured value, and 0.65 to 1.1 for eight in ten. About a quarter of those were measured as diffusivities, which we multiplied by our own heat capacities. For 19 oxide and nitride films the median was 0.8 too, but that range was 0.5 to 1.6, and it predicted the changes between one laboratory's films no better than assuming none. In–Zn and In–Ga–Zn oxides read 0.45 to 0.75, and no oxide of Hf or Zr could be checked. Other temperatures are nearly unchecked, and the cold values can be much lower still, as Si₃N₄'s was at 100 K.", "at_300_k_w_per_m_k": 0.698, "along_x_y_and_z_at_300_k_w_per_m_k": [0.632, 0.799, 0.664], "by_temperature_w_per_m_k": {"100 K": 0.362, "150 K": 0.492, "200 K": 0.583, "250 K": 0.649, "300 K": 0.698, "400 K": 0.766, "500 K": 0.807, "600 K": 0.834}}, "dielectric_response": {"method": "Perturbation theory in r²SCAN+rVV10 by our DFT code, on a shifted 2×2×2 mesh, with the ions' part from the harmonic modes at Γ. One soft mode can dominate that part in a cell.", "known_error": "These weren't themselves checked against measurements. In 356 oxide cells both constants were a median 2% above those of a method in VASP, whose static constant erred by about 25% against measured oxides. That one was 1.6 to 1.8 times too high for five of nine films with much La or Zr, and only 0.4 to 0.6 of the four highest measured constants, those of Nb₂O₅, SrTa₂O₆, LaLuO₃ and a bismuth borate.", "electronic_dielectric_constant": 2.63, "static_dielectric_constant": 7.89, "mean_born_charges_e": {"Al": 2.63, "Ba": 2.61, "O": -1.77, "Si": 3.11}}, "run_times": ["r²SCAN+rVV10 relaxation, perturbation theory with a field and Allen–Feldman sums in our DFT code (102 atoms): 464 s on 16 vCPUs (AMD EPYC)."]}